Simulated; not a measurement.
{"formula": "Y2O3", "space_group": "C2/m", "property": "point defect", "of": {"defect": "O vacancy", "site": ["O", "4i", 0.0291, 0, 0.6569]}, "method": {"name": "HSE06 supercell at one k-point, with the atoms held where r²SCAN left them after a search in PBEsol, and corrected for its size", "program": "VASP 6.6.1, with our DFT code for the band gap and the permittivities, and pydefect 0.10.1 for the correction", "known_error": "Seven anion vacancies' levels were 0.5 eV from measured ones on average."}, "notes": ["The remaining notes are on the crystal's structure and ground state.", "A real form can lie above another if it is made at high pressure or temperature. DFT can also misrank two forms, as r²SCAN puts rutile above anatase, and hcp Co above bcc.", "The gap in r²SCAN is typically 20 to 30% too narrow, by our tests."], "caution": "Some of these results are doubtful; see the notes after them.", "structure": {"cell": {"a": 13.947, "b": 3.489, "c": 8.613, "beta": 100.2}, "sites": [["Y", "4i", 0.1353, 0, 0.4875], ["Y", "4i", 0.1906, 0, 0.137], ["Y", "4i", 0.4671, 0, 0.1866], ["O", "2a", 0, 0, 0], ["O", "4i", 0.0291, 0, 0.6569], ["O", "4i", 0.2934, 0, 0.3767], ["O", "4i", 0.3254, 0, 0.0302], ["O", "4i", 0.3724, 0, 0.7177]], "relaxed_in": "r²SCAN", "starting_structure": "a calculated one from the Materials Project"}, "values": {"host_band_gap_eV": 5.61, "stable_charges": [2, 1, 0, -1, -2], "further_charges_may_be_stable": true, "transition_levels": [{"charges": "+2/+1", "above_valence_band_eV": 3.77, "below_conduction_band_eV": 1.84}, {"charges": "+1/0", "above_valence_band_eV": 4.3, "below_conduction_band_eV": 1.3}, {"charges": "0/-1", "above_valence_band_eV": 5.19, "below_conduction_band_eV": 0.42}, {"charges": "-1/-2", "above_valence_band_eV": 5.45, "below_conduction_band_eV": 0.16}]}, "ground_state": {"method": "r²SCAN", "program": "our DFT code", "energy_above_hull_meV_per_atom": 34, "magnetic_order": "none"}, "notes_on_the_results": {"notes": ["Charges from +2 to −4 were calculated, in a supercell of 75 atoms whose images lie 10.2 Å apart. There, at one mean-value k-point, away from Γ, VASP relaxed 20 defect structures with PBEsol, and then, with r²SCAN, the best at each charge that the defect held. A relaxation stops, often at its first step in the second functional, once it is predicted to gain under 4 meV more in the first or 8 meV in the second, and that gain is counted. One that runs out of steps may have up to 50 meV left. The size correction (after Kumagai and Oba) uses a static permittivity of 17 to 26 by axis. Of three sites it is on the one that is lowest at a charge of +2, by 0.29 and 0.63 eV in PBEsol. Its other charges were started only there, and on another site its levels may differ. Of the five sites that O has, only three were calculated.", "VASP then ran HSE06 on seven of the defect's structures and on the perfect cell, with the atoms held. Those are the states that were stable in r²SCAN or might become so, and the hybrid hasn't tested any other charge. The valence-band top is the perfect cell's highest level, moved by r²SCAN's step from its k-point to the true top, and the gap of 5.6 eV is HSE06's by our DFT code.", "The study in r²SCAN has these doubts. A charge more negative than −2 would be unusual for this defect, and isn't counted. Whether a charge more negative than −2 is stable isn't known, since that turns on an energy that this method can't give. The hybrid ran only on its structures, so a level beside a charge of −3 isn't settled here either.", "As the Fermi level rises through the gap, the defect's charge seems to go from +2 to +1, then 0, then −1, then −2, then −3. (+2/+1) lies 3.77 eV above the valence-band top and 1.84 eV below the conduction-band bottom. (+1/0) lies 4.30 eV above the valence-band top and 1.30 eV below the conduction-band bottom. (0/−1) lies 5.19 eV above the valence-band top and 0.42 eV below the conduction-band bottom. (−1/−2) lies 5.45 eV above the valence-band top and 0.16 eV below the conduction-band bottom. (−2/−3) isn't settled, and came out 5.58 eV above the valence-band top and 0.02 eV below the conduction-band bottom.", "Counting from the valence-band top, the study from r²SCAN's energies, in the same gap, has (+2/+1) at 3.69 eV; (+1/0) at 4.37 eV; (0/−1) at 5.12 eV; (−1/−2) at 5.41 eV; (−2/−3) at 5.49 eV. Not all of that study's levels are settled.", "At a charge of +2, its 4 nearest Y (at first 2.20 to 2.41 Å away) move about 0.15 Å outwards, and its nearest O (at first 2.68 Å away) moves about 0.35 Å inwards. At a charge of +1, with one unpaired electron and 82% of the atoms' spin on four Y, its 4 nearest Y (at first 2.20 to 2.41 Å away) move about 0.05 Å outwards, and its nearest O (at first 2.68 Å away) moves about 0.2 Å inwards. At a charge of 0, its 4 nearest Y (at first 2.20 to 2.41 Å away) move by under 0.05 Å on average, and its nearest O (at first 2.68 Å away) moves about 0.05 Å inwards. At a charge of −1, with one unpaired electron and 53% of the atoms' spin on three Y, its 4 nearest Y (at first 2.20 to 2.41 Å away) move by under 0.05 Å on average, and its nearest O (at first 2.68 Å away) moves by under 0.05 Å on average. At a charge of −2, its 4 nearest Y (at first 2.20 to 2.41 Å away) move about 0.05 Å inwards, and its nearest O (at first 2.68 Å away) moves about 0.05 Å outwards.", "That near the conduction-band bottom, and at so high a charge, (−1/−2) and (−2/−3) may not lie in the gap at all, given the error of the correction for the cell's size. At a charge of −3 the defect has more electrons than its kind usually holds. The extra electrons may be trapped on the host's atoms beside it, and no run shows whether they would be lower if trapped far away.", "HSE06 often makes so wide a gap too narrow, by a few tenths of an eV or, in the widest, by over 2 eV, so levels may lie further from one edge or both than is given, and one just inside the true gap may be missed.", "The remaining notes are on the crystal's structure and ground state.", "The crystal lies 34 meV per atom above another structure of this formula, a measured one (COD 1513300) in space group Ia-3."]}, "run_times": {"this_property": ["Our DFT code, r²SCAN single point (15 atoms, 60 k-points): 8 s on 4 vCPUs (AMD EPYC).", "Our DFT code, HSE06 single point with band energies (15 atoms, 36 k-points, bands at 3 k-points): 51 s on 16 vCPUs (AMD EPYC).", "Our DFT code, r²SCAN single point with band energies (15 atoms, 108 k-points, bands at 4 k-points): 9 s on 4 vCPUs (AMD EPYC).", "Our DFT code, r²SCAN DFPT Γ-point phonons, permittivity and Born charges with their ground state (15 atoms, 60 k-points, further k-points of its own for the field's response): 31 s on 16 vCPUs (Intel Xeon).", "pydefect, finite-size charge corrections, 30 runs: 2 to 3 s each on 4 vCPUs, summing to 66 s.", "Its runs, timed or not, include those on the perfect crystal, and the semilocal search for the defect's structures."]}}